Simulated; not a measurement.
{"formula": "Sr4BiSbO", "space_group": "I4mm", "property": "refractive index and optical absorption", "method": {"name": "r²SCAN with spin–orbit coupling, by independent particles, with the shift that would give HSE06's gap without the coupling, and without excitons, local fields or phonons", "program": "dft", "known_error": "In our tests it missed 15 measured gaps of compounds of Tl, Pb or Bi by 0.4 eV on average, mostly too low, and eight refractive indices were 4% too high."}, "notes": ["Each transition is smeared by 0.1 eV, which limits how well an onset is placed.", "The remaining notes are on the crystal's structure and ground state.", "Without spin–orbit coupling, the gap in r²SCAN+rVV10 of a compound of Pb, Bi or Po can be far wider than the real one, as it is in PbTe and Bi₂Te₃.", "With spin–orbit coupling a gap in r²SCAN+rVV10 is usually too narrow, so it needn't be nearer the real one than the gap without."], "caution": "Some of these results are doubtful; see the notes after them.", "structure": {"cell": {"a": 4.967, "c": 17.503}, "sites": [["Sr", "2a", 0, 0, 0], ["Sr", "2a", 0, 0, 0.3391], ["Sr", "4b", 0, 0.5, 0.1612], ["Bi", "2a", 0, 0, 0.8021], ["Sb", "2a", 0, 0, 0.5263], ["O", "2a", 0, 0, 0.1493]], "relaxed_in": "r²SCAN+rVV10", "starting_structure": "a calculated one, made by putting other elements into a structure from the Materials Project or the Crystallography Open Database and relaxing it with the learned potential PET-OMat"}, "values": {"refractive_index_at_long_wavelengths": 2.79, "electronic_permittivity": 7.77, "refractive_index_at_589_nm": 3.32, "refractive_index_at_589_nm_by_polarisation": {"across c": 3.28, "along c": 3.4}, "birefringence_at_long_wavelengths": 0.089, "birefringence_at_589_nm": 0.12, "abbe_number": null, "onset_of_direct_absorption_at_1_per_μm_eV": 1.33, "onset_above_band_gap_eV": 0.18, "onset_of_direct_absorption_at_10_per_μm_eV": 2.13, "direct_absorption_at_589_nm_per_μm": 9.6, "efficiency_of_an_ideal_solar_cell_0.5_μm_thick_by_direct_absorption_percent": 26.8}, "ground_state": {"method": "r²SCAN+rVV10", "program": "dft", "energy_above_hull_meV_per_atom": 0, "magnetic_order": "none"}, "notes_on_the_results": {"notes": ["Every transition is moved up by 0.21 eV, which without the coupling would make the least direct gap 1.65 eV, as in HSE06. The coupling narrows r²SCAN's least direct gap by 0.38 eV, to 1.06 eV, which the shift makes 1.27 eV. It narrows r²SCAN's band gap by 0.37 eV, and the same change turns the 1.52 eV in HSE06 into 1.15 eV.", "Some polarisation reaches 1 per μm at 1.29 eV, and at 1.95 eV all of them do, a spread of 0.66 eV. By axis, it is first reached at 1.29 eV across c and 1.95 eV along c.", "Up to 8 eV, the mean ε₂, smoothed, has a peak of 9.7 at 3.1 eV.", "Light of 589 nm lies above the direct gap, so the index there is the real part of a complex one, which we haven't tested and which can change fast with the wavelength. The mean index rises by 0.1221 from 656 to 486 nm, for an Abbe number of 19.0, which doesn't count, since the crystal absorbs at or near those wavelengths.", "Sunlight (AM1.5G) offers 42.4 mA/cm² above the band gap of 1.15 eV, of which a film 500 nm thick on a mirror, with no reflection at its front, absorbs 34.2 by direct transitions. With only the radiative loss of a perfect absorber with that gap, a film's efficiency would be 26.8%.", "Without the coupling, by the same functional and shift, absorption would reach 1 per μm at 1.65 eV, which is 0.13 eV above its band gap of 1.52 eV; the spread between polarisations would be 0.58 eV; at 589 nm the absorption would be 7.2 per μm and the index 3.29; a film's efficiency would be 26.1%."]}, "run_times": {"this_property": ["r²SCAN single point, 2 runs (7 atoms): 8 s (75 k-points) and 18 s (243 k-points) on 4 vCPUs (AMD EPYC).", "r²SCAN single point with band energies, 4 runs (7 atoms, 75 k-points): from 7 s (bands at 6 k-points) to 19 s (bands at 50 k-points) on 4 vCPUs, summing to 55 s.", "HSE06 single point (7 atoms, 64 k-points): 12 s on 16 vCPUs (AMD EPYC).", "r²SCAN+SOC single point with band energies (7 atoms, 75 k-points, with a search for the band edges over many further k-points): 13 s on 16 vCPUs (AMD EPYC).", "r²SCAN+SOC single point with independent-particle optics (7 atoms, 147 k-points, 9,408-point k-mesh for the optics, 118 empty bands): 16 min on 32 vCPUs (AMD EPYC).", "r²SCAN single point with independent-particle optics (7 atoms, 147 k-points, 9,408-point k-mesh for the optics, 59 empty bands): 3.1 min on 16 vCPUs (AMD EPYC).", "r²SCAN single point with independent-particle optics (7 atoms, 72 k-points, 59 empty bands): 88 s on 4 vCPUs (AMD EPYC).", "Together these used 9.8 vCPU-hours."]}}